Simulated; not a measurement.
{"material": "amorphous ErScO₃ on GaN", "family": "amorphous insulators on GaN and silicon carbide", "design": {"channel": "GaN", "host": "Sc", "guest": "Er", "share": 0.5, "nitrogen": 0}, "what": "one periodic stack of amorphous ErScO₃ and GaN(0001), with two interfaces", "formula": "Er21Ga120Sc21H18N120O72", "method": "Quenched from the melt with the learned potential PET-MAD, and partly relaxed in r²SCAN (our DFT code) with the channel's inner planes held. The barriers use this stack's line-up, HSE06 edges for the channel, and dielectric-dependent PBE0 edges for the vibrating glass. The channel is two mirrored halves, whose backs are capped with hydrogen and face each other across a gap.", "check_against_measurements": {"summary": "Barriers for holes were compared with 18 photoemission values from three groups, mostly of simple oxides on GaN. A change of insulator within one group's values was 0.63 eV off, against 1.03 eV for predicting no change, but among the metal oxides alone it was hardly better than predicting no change. Barriers for electrons failed the same check (1.6 eV off, no better than no change), and oxynitrides, the interface's own dipole and the other properties are unchecked.", "properties": {"barrier for holes": {"bar": "missed, with an error in a change of 0.63 eV, where 0.5 was allowed and predicting no change gives 1.03", "least_change_taken_as_resolved": "0.65 eV"}}, "failed": {"barrier for electrons": "an error in a change of 1.63 eV, against a bar of 0.50 and 1.60 for predicting no change"}}, "known_limit": "Against 12 measured cases on GaN and SiC, ten of this method's conduction edges were within about 0.8 eV, as often high as low. MgO's was about 3 eV too low, and that of an oxide of Al and Ti 1.5 eV too high. So a change in the barrier for electrons between insulators was no better than predicting none. Where our DFT code holds a lanthanide's 4f shell in the core, it uses pslibrary's PAW files with an added f projector. That projector was set by agreement with VASP, so a repeat in VASP isn't wholly independent.", "caveats": ["The learned potential treated Er as Y. DFT has Er with its 4f shell in the core, so the edges leave out any 4f levels.", "By our own rule, a cell is partly crystallised if its cations' strongest Bragg peak is over half a perfect crystal's. Glassy ones have 0.15 to 0.4 of it, and some lie between.", "The hybrid's gaps of these glasses can miss those of real films by about 2 eV either way. Silica's is 9.9 eV against a measured 8.9 (Afanas'ev and Stesmans, 2000), and MgO's barriers on GaN are 2.3 eV for holes and 0.1 for electrons, against a measured 1.2 and 2.8 (Supardan and colleagues, 2019)."], "quench_ps": 13.8, "partly_crystallised": false, "strongest_bragg_peak_of_the_cations": 0.299, "barriers_ev": {"electrons": 1.234, "holes": 1.28}, "r2scan_gap_at_one_k_point_ev": 2.398, "largest_force_left_ev_angstrom": 0.201, "structure_from_learned_potential": {"lattice_angstrom": [[9.567, 5.524, 0.0], [-9.567, 5.524, 0.0], [0.0, 0.0, 45.393]], "sites_fractional": [["Ga", 0.9998, 0.4956, 0.6191], ["Ga", 0.1648, 0.8282, 0.6201], ["Ga", 0.0006, 0.9941, 0.62], ["Ga", 0.161, 0.3273, 0.6176], ["Ga", 0.3287, 0.6597, 0.6188], ["Ga", 0.3327, 0.1667, 0.6159], ["Ga", 0.5046, 0.4986, 0.6145], ["Ga", 0.6677, 0.8289, 0.6184], ["Ga", 0.4963, 0.9935, 0.6184], ["Ga", 0.6643, 0.329, 0.618], ["Ga", 0.834, 0.6638, 0.6181], ["Ga", 0.8347, 0.1617, 0.6189], ["N", 0.1643, 0.6631, 0.6044], ["N", 0.3305, 0.9949, 0.6045], ["N", 0.1613, 0.1614, 0.6036], ["N", 0.3315, 0.4947, 0.6041], ["N", 0.4988, 0.8273, 0.6048], ["N", 0.502, 0.3304, 0.6022], ["N", 0.6711, 0.6675, 0.6029], ["N", 0.8341, 0.9959, 0.6047], ["N", 0.6661, 0.1606, 0.6049], ["N", 0.8335, 0.4967, 0.6044], ["N", 0.0009, 0.8295, 0.6045], ["N", 0.9964, 0.3296, 0.6039], ["Ga", 0.1661, 0.6665, 0.5614], ["Ga", 0.3326, 0.9986, 0.5612], ["Ga", 0.1652, 0.1656, 0.5609], ["Ga", 0.3326, 0.4995, 0.5609], ["Ga", 0.5, 0.8325, 0.5614], ["Ga", 0.5007, 0.3327, 0.5599], ["Ga", 0.6682, 0.6677, 0.5603], ["Ga", 0.8339, 0.9996, 0.5615], ["Ga", 0.6668, 0.1658, 0.5614], ["Ga", 0.8336, 0.4997, 0.5613], ["Ga", 0.0006, 0.8332, 0.5614], ["Ga", 0.9992, 0.333, 0.561], ["N", 0.0, 0.5, 0.5468], ["N", 0.1667, 0.8333, 0.5468], ["N", 0.0, 0.0, 0.5468], ["N", 0.1667, 0.3333, 0.5468], ["N", 0.3333, 0.6667, 0.5468], ["N", 0.3333, 0.1667, 0.5468], ["N", 0.5, 0.5, 0.5468], ["N", 0.6667, 0.8333, 0.5468], ["N", 0.5, 0.0, 0.5468], ["N", 0.6667, 0.3333, 0.5468], ["N", 0.8333, 0.6667, 0.5468], ["N", 0.8333, 0.1667, 0.5468], ["Ga", 0.0, 0.5, 0.5037], ["Ga", 0.1667, 0.8333, 0.5037], ["Ga", 0.0, 0.0, 0.5037], ["Ga", 0.1667, 0.3333, 0.5037], ["Ga", 0.3333, 0.6667, 0.5037], ["Ga", 0.3333, 0.1667, 0.5037], ["Ga", 0.5, 0.5, 0.5037], ["Ga", 0.6667, 0.8333, 0.5037], ["Ga", 0.5, 0.0, 0.5037], ["Ga", 0.6667, 0.3333, 0.5037], ["Ga", 0.8333, 0.6667, 0.5037], ["Ga", 0.8333, 0.1667, 0.5037], ["N", 0.1667, 0.6667, 0.4896], ["N", 0.3333, 1.0, 0.4896], ["N", 0.1667, 0.1667, 0.4896], ["N", 0.3333, 0.5, 0.4896], ["N", 0.5, 0.8333, 0.4896], ["N", 0.5, 0.3333, 0.4896], ["N", 0.6667, 0.6667, 0.4896], ["N", 0.8333, 1.0, 0.4896], ["N", 0.6667, 0.1667, 0.4896], ["N", 0.8333, 0.5, 0.4896], ["N", 0.0, 0.8333, 0.4896], ["N", 1.0, 0.3333, 0.4896], ["Ga", 0.1667, 0.6667, 0.4465], ["Ga", 0.3333, 1.0, 0.4465], ["Ga", 0.1667, 0.1667, 0.4465], ["Ga", 0.3333, 0.5, 0.4465], ["Ga", 0.5, 0.8333, 0.4465], ["Ga", 0.5, 0.3333, 0.4465], ["Ga", 0.6667, 0.6667, 0.4465], ["Ga", 0.8333, 1.0, 0.4465], ["Ga", 0.6667, 0.1667, 0.4465], ["Ga", 0.8333, 0.5, 0.4465], ["Ga", 0.0, 0.8333, 0.4465], ["Ga", 1.0, 0.3333, 0.4465], ["N", 0.0, 0.5, 0.4324], ["N", 0.1667, 0.8333, 0.4324], ["N", 0.0, 0.0, 0.4324], ["N", 0.1667, 0.3333, 0.4324], ["N", 0.3333, 0.6667, 0.4324], ["N", 0.3333, 0.1667, 0.4324], ["N", 0.5, 0.5, 0.4324], ["N", 0.6667, 0.8333, 0.4324], ["N", 0.5, 0.0, 0.4324], ["N", 0.6667, 0.3333, 0.4324], ["N", 0.8333, 0.6667, 0.4324], ["N", 0.8333, 0.1667, 0.4324], ["Ga", 0.0, 0.5, 0.3892], ["Ga", 0.1667, 0.8333, 0.3892], ["Ga", 0.0, 0.0, 0.3892], ["Ga", 0.1667, 0.3333, 0.3892], ["Ga", 0.3333, 0.6667, 0.3892], ["Ga", 0.3333, 0.1667, 0.3892], ["Ga", 0.5, 0.5, 0.3892], ["Ga", 0.6667, 0.8333, 0.3892], ["Ga", 0.5, 0.0, 0.3892], ["Ga", 0.6667, 0.3333, 0.3892], ["Ga", 0.8333, 0.6667, 0.3892], ["Ga", 0.8333, 0.1667, 0.3892], ["N", 0.1667, 0.6667, 0.3751], ["N", 0.3333, 1.0, 0.3751], ["N", 0.1667, 0.1667, 0.3751], ["N", 0.3333, 0.5, 0.3751], ["N", 0.5, 0.8333, 0.3751], ["N", 0.5, 0.3333, 0.3751], ["N", 0.6667, 0.6667, 0.3751], ["N", 0.8333, 1.0, 0.3751], ["N", 0.6667, 0.1667, 0.3751], ["N", 0.8333, 0.5, 0.3751], ["N", 0.0, 0.8333, 0.3751], ["N", 1.0, 0.3333, 0.3751], ["H", 0.3333, 1.0, 0.3527], ["H", 0.1667, 0.1667, 0.3527], ["H", 0.3333, 0.5, 0.3527], ["H", 0.5, 0.8333, 0.3527], ["H", 0.6667, 0.6667, 0.3527], ["H", 0.6667, 0.1667, 0.3527], ["H", 0.8333, 0.5, 0.3527], ["H", 0.0, 0.8333, 0.3527], ["H", 1.0, 0.3333, 0.3527], ["Ga", 0.0028, 0.506, 0.9975], ["Ga", 0.1665, 0.8399, 0.0001], ["Ga", 0.999, 0.0086, 0.002], ["Ga", 0.1643, 0.3383, 0.9987], ["Ga", 0.3334, 0.6716, 0.0082], ["Ga", 0.3313, 0.1749, 0.0008], ["Ga", 0.5029, 0.5081, 0.9972], ["Ga", 0.6658, 0.84, 0.0017], ["Ga", 0.4981, 0.0083, 0.998], ["Ga", 0.6736, 0.345, 0.9982], ["Ga", 0.8362, 0.6751, 0.0008], ["Ga", 0.83, 0.1689, 0.9977], ["N", 0.1671, 0.6732, 0.0145], ["N", 0.3341, 0.007, 0.0139], ["N", 0.1676, 0.1763, 0.0153], ["N", 0.3348, 0.504, 0.0136], ["N", 0.4979, 0.8421, 0.0146], ["N", 0.503, 0.3421, 0.0126], ["N", 0.6653, 0.6713, 0.0142], ["N", 0.8309, 0.0057, 0.015], ["N", 0.6655, 0.1726, 0.0127], ["N", 0.8375, 0.5077, 0.014], ["N", 0.0021, 0.8412, 0.0148], ["N", 0.9966, 0.3364, 0.0129], ["Ga", 0.1641, 0.6669, 0.0579], ["Ga", 0.334, 0.001, 0.0569], ["Ga", 0.1671, 0.168, 0.0576], ["Ga", 0.3337, 0.4979, 0.0575], ["Ga", 0.5016, 0.8366, 0.0582], ["Ga", 0.5013, 0.3349, 0.0563], ["Ga", 0.6663, 0.6664, 0.057], ["Ga", 0.8335, 0.0016, 0.0575], ["Ga", 0.667, 0.1678, 0.0561], ["Ga", 0.8337, 0.5004, 0.0567], ["Ga", 0.0001, 0.8342, 0.0574], ["Ga", 0.9991, 0.3333, 0.0561], ["N", 0.0, 0.5, 0.0713], ["N", 0.1667, 0.8333, 0.0713], ["N", 0.0, 0.0, 0.0713], ["N", 0.1667, 0.3333, 0.0713], ["N", 0.3333, 0.6667, 0.0713], ["N", 0.3333, 0.1667, 0.0713], ["N", 0.5, 0.5, 0.0713], ["N", 0.6667, 0.8333, 0.0713], ["N", 0.5, 0.0, 0.0713], ["N", 0.6667, 0.3333, 0.0713], ["N", 0.8333, 0.6667, 0.0713], ["N", 0.8333, 0.1667, 0.0713], ["Ga", 0.0, 0.5, 0.1144], ["Ga", 0.1667, 0.8333, 0.1144], ["Ga", 0.0, 0.0, 0.1144], ["Ga", 0.1667, 0.3333, 0.1144], ["Ga", 0.3333, 0.6667, 0.1144], ["Ga", 0.3333, 0.1667, 0.1144], ["Ga", 0.5, 0.5, 0.1144], ["Ga", 0.6667, 0.8333, 0.1144], ["Ga", 0.5, 0.0, 0.1144], ["Ga", 0.6667, 0.3333, 0.1144], ["Ga", 0.8333, 0.6667, 0.1144], ["Ga", 0.8333, 0.1667, 0.1144], ["N", 0.1667, 0.6667, 0.1285], ["N", 0.3333, 1.0, 0.1285], ["N", 0.1667, 0.1667, 0.1285], ["N", 0.3333, 0.5, 0.1285], ["N", 0.5, 0.8333, 0.1285], ["N", 0.5, 0.3333, 0.1285], ["N", 0.6667, 0.6667, 0.1285], ["N", 0.8333, 1.0, 0.1285], ["N", 0.6667, 0.1667, 0.1285], ["N", 0.8333, 0.5, 0.1285], ["N", 0.0, 0.8333, 0.1285], ["N", 1.0, 0.3333, 0.1285], ["Ga", 0.1667, 0.6667, 0.1716], ["Ga", 0.3333, 1.0, 0.1716], ["Ga", 0.1667, 0.1667, 0.1716], ["Ga", 0.3333, 0.5, 0.1716], ["Ga", 0.5, 0.8333, 0.1716], ["Ga", 0.5, 0.3333, 0.1716], ["Ga", 0.6667, 0.6667, 0.1716], ["Ga", 0.8333, 1.0, 0.1716], ["Ga", 0.6667, 0.1667, 0.1716], ["Ga", 0.8333, 0.5, 0.1716], ["Ga", 0.0, 0.8333, 0.1716], ["Ga", 1.0, 0.3333, 0.1716], ["N", 0.0, 0.5, 0.1857], ["N", 0.1667, 0.8333, 0.1857], ["N", 0.0, 0.0, 0.1857], ["N", 0.1667, 0.3333, 0.1857], ["N", 0.3333, 0.6667, 0.1857], ["N", 0.3333, 0.1667, 0.1857], ["N", 0.5, 0.5, 0.1857], ["N", 0.6667, 0.8333, 0.1857], ["N", 0.5, 0.0, 0.1857], ["N", 0.6667, 0.3333, 0.1857], ["N", 0.8333, 0.6667, 0.1857], ["N", 0.8333, 0.1667, 0.1857], ["Ga", 0.0, 0.5, 0.2289], ["Ga", 0.1667, 0.8333, 0.2289], ["Ga", 0.0, 0.0, 0.2289], ["Ga", 0.1667, 0.3333, 0.2289], ["Ga", 0.3333, 0.6667, 0.2289], ["Ga", 0.3333, 0.1667, 0.2289], ["Ga", 0.5, 0.5, 0.2289], ["Ga", 0.6667, 0.8333, 0.2289], ["Ga", 0.5, 0.0, 0.2289], ["Ga", 0.6667, 0.3333, 0.2289], ["Ga", 0.8333, 0.6667, 0.2289], ["Ga", 0.8333, 0.1667, 0.2289], ["N", 0.1667, 0.6667, 0.243], ["N", 0.3333, 1.0, 0.243], ["N", 0.1667, 0.1667, 0.243], ["N", 0.3333, 0.5, 0.243], ["N", 0.5, 0.8333, 0.243], ["N", 0.5, 0.3333, 0.243], ["N", 0.6667, 0.6667, 0.243], ["N", 0.8333, 1.0, 0.243], ["N", 0.6667, 0.1667, 0.243], ["N", 0.8333, 0.5, 0.243], ["N", 0.0, 0.8333, 0.243], ["N", 1.0, 0.3333, 0.243], ["H", 0.3333, 1.0, 0.2654], ["H", 0.1667, 0.1667, 0.2654], ["H", 0.3333, 0.5, 0.2654], ["H", 0.5, 0.8333, 0.2654], ["H", 0.6667, 0.6667, 0.2654], ["H", 0.6667, 0.1667, 0.2654], ["H", 0.8333, 0.5, 0.2654], ["H", 0.0, 0.8333, 0.2654], ["H", 1.0, 0.3333, 0.2654], ["O", 0.846, 0.1494, 0.6606], ["O", 0.5653, 0.5811, 0.7659], ["O", 0.4882, 0.985, 0.6595], ["O", 0.1481, 0.3249, 0.6584], ["O", 0.3033, 0.0439, 0.9083], ["O", 0.7495, 0.6266, 0.9045], ["Sc", 0.011, 0.3185, 0.6884], ["Er", 0.8426, 0.9373, 0.8765], ["O", 0.3129, 0.6557, 0.6591], ["Sc", 0.847, 0.9852, 0.6852], ["O", 0.3256, 0.8138, 0.7112], ["O", 0.7736, 0.8639, 0.7773], ["Er", 0.2913, 0.8375, 0.9232], ["O", 0.3203, 0.3517, 0.7608], ["O", 0.1747, 0.8592, 0.9598], ["O", 0.282, 0.8741, 0.7912], ["O", 0.3435, 0.2398, 0.711], ["Er", 0.1983, 0.1337, 0.8728], ["O", 0.5104, 0.5148, 0.8259], ["Sc", 0.9207, 0.8679, 0.8046], ["Sc", 0.4102, 0.3455, 0.8008], ["O", 0.6176, 0.0407, 0.774], ["O", 0.199, 0.299, 0.8995], ["Er", 0.4975, 0.2092, 0.9345], ["Sc", 0.0606, 0.8068, 0.8598], ["Er", 0.5334, 0.3161, 0.7379], ["O", 0.6858, 0.3626, 0.9573], ["Sc", 0.8576, 0.276, 0.866], ["O", 0.6721, 0.8193, 0.66], ["O", 0.674, 0.8378, 0.9085], ["Er", 0.6657, 0.1512, 0.6846], ["O", 0.8139, 0.1457, 0.9569], ["O", 0.061, 0.5539, 0.7852], ["O", 0.5477, 0.2989, 0.8887], ["O", 0.0252, 0.5412, 0.9588], ["O", 0.6791, 0.8236, 0.8442], ["O", 0.6894, 0.5143, 0.7127], ["O", 0.6774, 0.9784, 0.7105], ["O", 0.5094, 0.1238, 0.7175], ["Sc", 0.1636, 0.6505, 0.6883], ["Sc", 0.9158, 0.5784, 0.8108], ["Er", 0.7973, 0.0519, 0.7527], ["O", 0.1361, 0.4805, 0.7157], ["O", 0.8638, 0.3856, 0.8257], ["O", 0.0312, 0.0107, 0.9056], ["Sc", 0.1492, 0.0072, 0.9405], ["O", 0.0869, 0.7304, 0.8978], ["Er", 0.3263, 0.4787, 0.9251], ["O", 0.2463, 0.4808, 0.8026], ["O", 0.0119, 0.0394, 0.9625], ["O", 0.3207, 0.1774, 0.9601], ["O", 0.98, 0.1395, 0.7163], ["O", 0.3839, 0.6935, 0.836], ["Er", 0.3237, 0.0353, 0.6861], ["Sc", 0.7576, 0.6787, 0.749], ["O", 0.8508, 0.1278, 0.8937], ["Sc", 0.6844, 0.6999, 0.9385], ["Er", 0.675, 0.2235, 0.8013], ["O", 0.8986, 0.7032, 0.7791], ["Er", 0.5652, 0.7215, 0.8036], ["O", 0.4067, 0.7247, 0.7703], ["Sc", 0.3025, 0.4617, 0.8454], ["O", 0.8343, 0.69, 0.9607], ["O", 0.8615, 0.6819, 0.8394], ["O", 0.5284, 0.5073, 0.6544], ["O", 0.8323, 0.6539, 0.6598], ["Er", 0.9395, 0.4634, 0.7452], ["O", 0.1683, 0.3604, 0.9587], ["Sc", 0.0399, 0.3794, 0.8062], ["O", 0.9997, 0.4877, 0.6605], ["Sc", 0.8278, 0.4862, 0.6815], ["O", 0.0935, 0.0162, 0.7856], ["O", 0.8381, 0.3285, 0.7075], ["O", 0.9097, 0.4359, 0.8927], ["Sc", 0.6612, 0.6423, 0.6834], ["O", 0.1574, 0.8227, 0.6617], ["O", 0.4818, 0.2144, 0.8214], ["Er", 0.0068, 0.1898, 0.931], ["O", 0.9854, 0.9632, 0.6605], ["O", 0.2569, 0.9799, 0.8493], ["O", 0.642, 0.8399, 0.9621], ["O", 0.0087, 0.9621, 0.8458], ["O", 0.9116, 0.2595, 0.7742], ["Sc", 0.3757, 0.5469, 0.748], ["O", 0.9862, 0.6341, 0.7094], ["Er", 0.8712, 0.5426, 0.9317], ["Sc", 0.1023, 0.5676, 0.8777], ["O", 0.4575, 0.5461, 0.8825], ["O", 0.2847, 0.6429, 0.9038], ["O", 0.3356, 0.1887, 0.6552], ["O", 0.1004, 0.6684, 0.8388], ["O", 0.6777, 0.3251, 0.6584], ["Er", 0.1702, 0.1318, 0.7426], ["O", 0.1432, 0.9572, 0.7151], ["O", 0.0834, 0.395, 0.8529], ["O", 0.4958, 0.0105, 0.9562], ["O", 0.8191, 0.8057, 0.7108], ["O", 0.3809, 0.1475, 0.7686], ["Er", 0.417, 0.9406, 0.7524], ["O", 0.6754, 0.1381, 0.8468], ["O", 0.2654, 0.2684, 0.8326], ["O", 0.7306, 0.3991, 0.7692], ["O", 0.4984, 0.95, 0.8987], ["Er", 0.6304, 0.513, 0.8674], ["Sc", 0.9983, 0.8166, 0.6889], ["Er", 0.3435, 0.3739, 0.678], ["O", 0.5049, 0.5328, 0.956], ["Er", 0.4873, 0.8003, 0.6863], ["O", 0.4705, 0.5995, 0.7071], ["Sc", 0.2728, 0.0368, 0.8049], ["Er", 0.5011, 0.7682, 0.8761], ["Sc", 0.2555, 0.6871, 0.8034], ["Sc", 0.6559, 0.9878, 0.9341], ["Er", 0.4809, 0.1017, 0.865]]}, "structure_after_r2scan": {"lattice_angstrom": [[9.567, 5.524, 0.0], [-9.567, 5.524, 0.0], [0.0, 0.0, 45.393]], "sites_fractional": [["Ga", 0.9987, 0.493, 0.6193], ["Ga", 0.1641, 0.8252, 0.6201], ["Ga", 0.9993, 0.9909, 0.6202], ["Ga", 0.1617, 0.3255, 0.6179], ["Ga", 0.3285, 0.6577, 0.619], ["Ga", 0.3323, 0.1637, 0.616], ["Ga", 0.5043, 0.4961, 0.6148], ["Ga", 0.6671, 0.826, 0.6189], ["Ga", 0.4962, 0.9907, 0.6186], ["Ga", 0.6641, 0.3254, 0.618], ["Ga", 0.8332, 0.6603, 0.6185], ["Ga", 0.8344, 0.1584, 0.6191], ["N", 0.1637, 0.6604, 0.6046], ["N", 0.3303, 0.9923, 0.6046], ["N", 0.1609, 0.159, 0.6039], ["N", 0.3315, 0.493, 0.6042], ["N", 0.4987, 0.8247, 0.6049], ["N", 0.5017, 0.3277, 0.6023], ["N", 0.6709, 0.665, 0.6032], ["N", 0.8334, 0.9929, 0.6048], ["N", 0.666, 0.1574, 0.6048], ["N", 0.8328, 0.4938, 0.6045], ["N", 0.0001, 0.8266, 0.6047], ["N", 0.9965, 0.3272, 0.6043], ["Ga", 0.166, 0.6662, 0.5615], ["Ga", 0.3326, 0.9982, 0.5613], ["Ga", 0.165, 0.1654, 0.5611], ["Ga", 0.3325, 0.4993, 0.561], ["Ga", 0.5, 0.8321, 0.5616], ["Ga", 0.5007, 0.3324, 0.5601], ["Ga", 0.6683, 0.6676, 0.5606], ["Ga", 0.8337, 0.9992, 0.5616], ["Ga", 0.6668, 0.1653, 0.5615], ["Ga", 0.8336, 0.4995, 0.5614], ["Ga", 0.0004, 0.8328, 0.5616], ["Ga", 0.9992, 0.3327, 0.5612], ["N", 0.0, 0.5, 0.5468], ["N", 0.1667, 0.8333, 0.5468], ["N", 0.0, 0.0, 0.5468], ["N", 0.1667, 0.3333, 0.5468], ["N", 0.3333, 0.6667, 0.5468], ["N", 0.3333, 0.1667, 0.5468], ["N", 0.5, 0.5, 0.5468], ["N", 0.6667, 0.8333, 0.5468], ["N", 0.5, 0.0, 0.5468], ["N", 0.6667, 0.3333, 0.5468], ["N", 0.8333, 0.6667, 0.5468], ["N", 0.8333, 0.1667, 0.5468], ["Ga", 0.0, 0.5, 0.5037], ["Ga", 0.1667, 0.8333, 0.5037], ["Ga", 0.0, 0.0, 0.5037], ["Ga", 0.1667, 0.3333, 0.5037], ["Ga", 0.3333, 0.6667, 0.5037], ["Ga", 0.3333, 0.1667, 0.5037], ["Ga", 0.5, 0.5, 0.5037], ["Ga", 0.6667, 0.8333, 0.5037], ["Ga", 0.5, 0.0, 0.5037], ["Ga", 0.6667, 0.3333, 0.5037], ["Ga", 0.8333, 0.6667, 0.5037], ["Ga", 0.8333, 0.1667, 0.5037], ["N", 0.1667, 0.6667, 0.4896], ["N", 0.3333, 1.0, 0.4896], ["N", 0.1667, 0.1667, 0.4896], ["N", 0.3333, 0.5, 0.4896], ["N", 0.5, 0.8333, 0.4896], ["N", 0.5, 0.3333, 0.4896], ["N", 0.6667, 0.6667, 0.4896], ["N", 0.8333, 1.0, 0.4896], ["N", 0.6667, 0.1667, 0.4896], ["N", 0.8333, 0.5, 0.4896], ["N", 0.0, 0.8333, 0.4896], ["N", 1.0, 0.3333, 0.4896], ["Ga", 0.1667, 0.6667, 0.4465], ["Ga", 0.3333, 1.0, 0.4465], ["Ga", 0.1667, 0.1667, 0.4465], ["Ga", 0.3333, 0.5, 0.4465], ["Ga", 0.5, 0.8333, 0.4465], ["Ga", 0.5, 0.3333, 0.4465], ["Ga", 0.6667, 0.6667, 0.4465], ["Ga", 0.8333, 1.0, 0.4465], ["Ga", 0.6667, 0.1667, 0.4465], ["Ga", 0.8333, 0.5, 0.4465], ["Ga", 0.0, 0.8333, 0.4465], ["Ga", 1.0, 0.3333, 0.4465], ["N", 0.0, 0.5, 0.4324], ["N", 0.1667, 0.8333, 0.4324], ["N", 0.0, 0.0, 0.4324], ["N", 0.1667, 0.3333, 0.4324], ["N", 0.3333, 0.6667, 0.4324], ["N", 0.3333, 0.1667, 0.4324], ["N", 0.5, 0.5, 0.4324], ["N", 0.6667, 0.8333, 0.4324], ["N", 0.5, 0.0, 0.4324], ["N", 0.6667, 0.3333, 0.4324], ["N", 0.8333, 0.6667, 0.4324], ["N", 0.8333, 0.1667, 0.4324], ["Ga", 0.0, 0.5, 0.3892], ["Ga", 0.1667, 0.8333, 0.3892], ["Ga", 0.0, 0.0, 0.3892], ["Ga", 0.1667, 0.3333, 0.3892], ["Ga", 0.3333, 0.6667, 0.3892], ["Ga", 0.3333, 0.1667, 0.3892], ["Ga", 0.5, 0.5, 0.3892], ["Ga", 0.6667, 0.8333, 0.3892], ["Ga", 0.5, 0.0, 0.3892], ["Ga", 0.6667, 0.3333, 0.3892], ["Ga", 0.8333, 0.6667, 0.3892], ["Ga", 0.8333, 0.1667, 0.3892], ["N", 0.1667, 0.6667, 0.3751], ["N", 0.3333, 1.0, 0.3751], ["N", 0.1667, 0.1667, 0.3751], ["N", 0.3333, 0.5, 0.3751], ["N", 0.5, 0.8333, 0.3751], ["N", 0.5, 0.3333, 0.3751], ["N", 0.6667, 0.6667, 0.3751], ["N", 0.8333, 1.0, 0.3751], ["N", 0.6667, 0.1667, 0.3751], ["N", 0.8333, 0.5, 0.3751], ["N", 0.0, 0.8333, 0.3751], ["N", 1.0, 0.3333, 0.3751], ["H", 0.3333, 1.0, 0.3527], ["H", 0.1667, 0.1667, 0.3527], ["H", 0.3333, 0.5, 0.3527], ["H", 0.5, 0.8333, 0.3527], ["H", 0.6667, 0.6667, 0.3527], ["H", 0.6667, 0.1667, 0.3527], ["H", 0.8333, 0.5, 0.3527], ["H", 0.0, 0.8333, 0.3527], ["H", 1.0, 0.3333, 0.3527], ["Ga", 0.0025, 0.5052, 0.9977], ["Ga", 0.1687, 0.8397, 0.9994], ["Ga", 0.0014, 0.0089, 0.0017], ["Ga", 0.1655, 0.3384, 0.9982], ["Ga", 0.3342, 0.6713, 0.0079], ["Ga", 0.3337, 0.1752, 0.0003], ["Ga", 0.5032, 0.5081, 0.9971], ["Ga", 0.6675, 0.8401, 0.0017], ["Ga", 0.4994, 0.0081, 0.9973], ["Ga", 0.6734, 0.3438, 0.9977], ["Ga", 0.8373, 0.6742, 0.0007], ["Ga", 0.8323, 0.1688, 0.9973], ["N", 0.1678, 0.673, 0.0143], ["N", 0.3359, 0.0072, 0.0136], ["N", 0.1702, 0.1769, 0.0149], ["N", 0.3354, 0.5038, 0.0136], ["N", 0.4991, 0.8423, 0.0143], ["N", 0.5044, 0.3424, 0.0125], ["N", 0.6664, 0.6713, 0.0141], ["N", 0.8333, 0.006, 0.0148], ["N", 0.6671, 0.1721, 0.0122], ["N", 0.8368, 0.5061, 0.014], ["N", 0.0041, 0.8411, 0.0143], ["N", 0.9982, 0.3361, 0.0128], ["Ga", 0.1642, 0.6671, 0.0577], ["Ga", 0.3342, 0.0011, 0.0566], ["Ga", 0.1675, 0.1683, 0.0573], ["Ga", 0.3336, 0.4978, 0.0574], ["Ga", 0.5016, 0.8368, 0.0579], ["Ga", 0.5014, 0.3349, 0.0561], ["Ga", 0.6664, 0.6664, 0.0569], ["Ga", 0.8339, 0.0018, 0.0573], ["Ga", 0.6672, 0.1678, 0.0558], ["Ga", 0.8334, 0.5001, 0.0566], ["Ga", 0.0004, 0.8342, 0.0571], ["Ga", 0.9992, 0.3331, 0.056], ["N", 0.0, 0.5, 0.0713], ["N", 0.1667, 0.8333, 0.0713], ["N", 0.0, 0.0, 0.0713], ["N", 0.1667, 0.3333, 0.0713], ["N", 0.3333, 0.6667, 0.0713], ["N", 0.3333, 0.1667, 0.0713], ["N", 0.5, 0.5, 0.0713], ["N", 0.6667, 0.8333, 0.0713], ["N", 0.5, 0.0, 0.0713], ["N", 0.6667, 0.3333, 0.0713], ["N", 0.8333, 0.6667, 0.0713], ["N", 0.8333, 0.1667, 0.0713], ["Ga", 0.0, 0.5, 0.1144], ["Ga", 0.1667, 0.8333, 0.1144], ["Ga", 0.0, 0.0, 0.1144], ["Ga", 0.1667, 0.3333, 0.1144], ["Ga", 0.3333, 0.6667, 0.1144], ["Ga", 0.3333, 0.1667, 0.1144], ["Ga", 0.5, 0.5, 0.1144], ["Ga", 0.6667, 0.8333, 0.1144], ["Ga", 0.5, 0.0, 0.1144], ["Ga", 0.6667, 0.3333, 0.1144], ["Ga", 0.8333, 0.6667, 0.1144], ["Ga", 0.8333, 0.1667, 0.1144], ["N", 0.1667, 0.6667, 0.1285], ["N", 0.3333, 1.0, 0.1285], ["N", 0.1667, 0.1667, 0.1285], ["N", 0.3333, 0.5, 0.1285], ["N", 0.5, 0.8333, 0.1285], ["N", 0.5, 0.3333, 0.1285], ["N", 0.6667, 0.6667, 0.1285], ["N", 0.8333, 1.0, 0.1285], ["N", 0.6667, 0.1667, 0.1285], ["N", 0.8333, 0.5, 0.1285], ["N", 0.0, 0.8333, 0.1285], ["N", 1.0, 0.3333, 0.1285], ["Ga", 0.1667, 0.6667, 0.1716], ["Ga", 0.3333, 1.0, 0.1716], ["Ga", 0.1667, 0.1667, 0.1716], ["Ga", 0.3333, 0.5, 0.1716], ["Ga", 0.5, 0.8333, 0.1716], ["Ga", 0.5, 0.3333, 0.1716], ["Ga", 0.6667, 0.6667, 0.1716], ["Ga", 0.8333, 1.0, 0.1716], ["Ga", 0.6667, 0.1667, 0.1716], ["Ga", 0.8333, 0.5, 0.1716], ["Ga", 0.0, 0.8333, 0.1716], ["Ga", 1.0, 0.3333, 0.1716], ["N", 0.0, 0.5, 0.1857], ["N", 0.1667, 0.8333, 0.1857], ["N", 0.0, 0.0, 0.1857], ["N", 0.1667, 0.3333, 0.1857], ["N", 0.3333, 0.6667, 0.1857], ["N", 0.3333, 0.1667, 0.1857], ["N", 0.5, 0.5, 0.1857], ["N", 0.6667, 0.8333, 0.1857], ["N", 0.5, 0.0, 0.1857], ["N", 0.6667, 0.3333, 0.1857], ["N", 0.8333, 0.6667, 0.1857], ["N", 0.8333, 0.1667, 0.1857], ["Ga", 0.0, 0.5, 0.2289], ["Ga", 0.1667, 0.8333, 0.2289], ["Ga", 0.0, 0.0, 0.2289], ["Ga", 0.1667, 0.3333, 0.2289], ["Ga", 0.3333, 0.6667, 0.2289], ["Ga", 0.3333, 0.1667, 0.2289], ["Ga", 0.5, 0.5, 0.2289], ["Ga", 0.6667, 0.8333, 0.2289], ["Ga", 0.5, 0.0, 0.2289], ["Ga", 0.6667, 0.3333, 0.2289], ["Ga", 0.8333, 0.6667, 0.2289], ["Ga", 0.8333, 0.1667, 0.2289], ["N", 0.1667, 0.6667, 0.243], ["N", 0.3333, 1.0, 0.243], ["N", 0.1667, 0.1667, 0.243], ["N", 0.3333, 0.5, 0.243], ["N", 0.5, 0.8333, 0.243], ["N", 0.5, 0.3333, 0.243], ["N", 0.6667, 0.6667, 0.243], ["N", 0.8333, 1.0, 0.243], ["N", 0.6667, 0.1667, 0.243], ["N", 0.8333, 0.5, 0.243], ["N", 0.0, 0.8333, 0.243], ["N", 1.0, 0.3333, 0.243], ["H", 0.3333, 1.0, 0.2654], ["H", 0.1667, 0.1667, 0.2654], ["H", 0.3333, 0.5, 0.2654], ["H", 0.5, 0.8333, 0.2654], ["H", 0.6667, 0.6667, 0.2654], ["H", 0.6667, 0.1667, 0.2654], ["H", 0.8333, 0.5, 0.2654], ["H", 0.0, 0.8333, 0.2654], ["H", 1.0, 0.3333, 0.2654], ["O", 0.8451, 0.1429, 0.6608], ["O", 0.6069, 0.6222, 0.7651], ["O", 0.4879, 0.9792, 0.6596], ["O", 0.1533, 0.3238, 0.6588], ["O", 0.3063, 0.0443, 0.9077], ["O", 0.746, 0.6164, 0.906], ["Sc", 0.0085, 0.3109, 0.6878], ["Er", 0.847, 0.9401, 0.8772], ["O", 0.3124, 0.6556, 0.6593], ["Sc", 0.8446, 0.9767, 0.6866], ["O", 0.3248, 0.8092, 0.711], ["O", 0.7878, 0.9128, 0.7852], ["Er", 0.2984, 0.842, 0.9215], ["O", 0.3735, 0.361, 0.761], ["O", 0.1832, 0.8588, 0.959], ["O", 0.2925, 0.8684, 0.7909], ["O", 0.3438, 0.2326, 0.7108], ["Er", 0.2019, 0.1277, 0.8732], ["O", 0.5256, 0.5236, 0.8253], ["Sc", 0.9358, 0.892, 0.8037], ["Sc", 0.4212, 0.348, 0.8037], ["O", 0.6224, 0.0623, 0.7707], ["O", 0.2046, 0.2934, 0.9006], ["Er", 0.4996, 0.2035, 0.933], ["Sc", 0.0637, 0.8051, 0.8594], ["Er", 0.5267, 0.297, 0.7375], ["O", 0.6822, 0.3572, 0.9566], ["Sc", 0.8647, 0.2803, 0.8657], ["O", 0.6687, 0.8138, 0.6605], ["O", 0.6796, 0.8388, 0.9087], ["Er", 0.6656, 0.143, 0.6844], ["O", 0.8215, 0.1453, 0.9565], ["O", 0.0694, 0.5543, 0.7849], ["O", 0.5555, 0.2959, 0.8873], ["O", 0.0173, 0.5353, 0.959], ["O", 0.6817, 0.8197, 0.847], ["O", 0.6744, 0.4923, 0.7112], ["O", 0.6761, 0.972, 0.7106], ["O", 0.5068, 0.1143, 0.7151], ["Sc", 0.1623, 0.6461, 0.6882], ["Sc", 0.9251, 0.5853, 0.8113], ["Er", 0.7989, 0.0599, 0.7528], ["O", 0.1255, 0.4751, 0.7149], ["O", 0.8735, 0.3905, 0.8255], ["O", 0.0335, 0.0107, 0.9058], ["Sc", 0.1544, 0.0064, 0.9402], ["O", 0.0994, 0.7373, 0.8971], ["Er", 0.3276, 0.4767, 0.9246], ["O", 0.2518, 0.4702, 0.8025], ["O", 0.019, 0.0407, 0.9623], ["O", 0.3293, 0.1757, 0.9595], ["O", 0.9803, 0.1349, 0.7169], ["O", 0.392, 0.6901, 0.8363], ["Er", 0.3231, 0.0269, 0.6858], ["Sc", 0.7757, 0.6364, 0.7479], ["O", 0.8569, 0.1297, 0.8936], ["Sc", 0.6848, 0.6967, 0.9387], ["Er", 0.6924, 0.2351, 0.8001], ["O", 0.9104, 0.7207, 0.7821], ["Er", 0.5857, 0.7349, 0.8047], ["O", 0.424, 0.7267, 0.7716], ["Sc", 0.3096, 0.464, 0.846], ["O", 0.8336, 0.6832, 0.9607], ["O", 0.86, 0.6626, 0.844], ["O", 0.5254, 0.5008, 0.6545], ["O", 0.8301, 0.6456, 0.66], ["Er", 0.9536, 0.4564, 0.7445], ["O", 0.1704, 0.3592, 0.9581], ["Sc", 0.0451, 0.3819, 0.8063], ["O", 0.9975, 0.4841, 0.6607], ["Sc", 0.8217, 0.4756, 0.6822], ["O", 0.1132, 0.0346, 0.7864], ["O", 0.8345, 0.3184, 0.7081], ["O", 0.9174, 0.438, 0.8933], ["Sc", 0.6577, 0.6362, 0.6842], ["O", 0.1567, 0.8183, 0.6618], ["O", 0.4921, 0.2134, 0.8173], ["Er", 0.0132, 0.1874, 0.9307], ["O", 0.981, 0.9567, 0.6605], ["O", 0.2665, 0.9853, 0.8485], ["O", 0.6469, 0.8413, 0.9621], ["O", 0.0114, 0.9607, 0.8467], ["O", 0.9102, 0.2656, 0.7742], ["Sc", 0.4161, 0.5583, 0.7495], ["O", 0.9756, 0.6259, 0.7114], ["Er", 0.8636, 0.5316, 0.932], ["Sc", 0.109, 0.5717, 0.8779], ["O", 0.462, 0.5462, 0.8831], ["O", 0.291, 0.6441, 0.9046], ["O", 0.3347, 0.1816, 0.6555], ["O", 0.1094, 0.6718, 0.8384], ["O", 0.6783, 0.315, 0.6581], ["Er", 0.1781, 0.1226, 0.742], ["O", 0.1429, 0.9528, 0.7146], ["O", 0.0908, 0.3984, 0.8532], ["O", 0.5005, 0.012, 0.9551], ["O", 0.8195, 0.7911, 0.7111], ["O", 0.3699, 0.1135, 0.7633], ["Er", 0.4207, 0.9396, 0.7514], ["O", 0.6834, 0.1452, 0.8447], ["O", 0.2827, 0.2737, 0.8365], ["O", 0.7457, 0.4256, 0.7676], ["O", 0.5026, 0.9525, 0.8968], ["Er", 0.6383, 0.5169, 0.8676], ["Sc", 0.9955, 0.8101, 0.6887], ["Er", 0.3449, 0.3641, 0.6779], ["O", 0.5021, 0.5338, 0.9561], ["Er", 0.4858, 0.7963, 0.6865], ["O", 0.4703, 0.597, 0.7065], ["Sc", 0.2855, 0.0327, 0.8031], ["Er", 0.5062, 0.7655, 0.8768], ["Sc", 0.2674, 0.6841, 0.8027], ["Sc", 0.6621, 0.9884, 0.9338], ["Er", 0.4898, 0.1041, 0.863]]}, "definitions": "The barrier for holes is the channel's valence edge less the insulator's, and that for electrons is the insulator's conduction edge less the channel's. By our own rule, the glass's valence edge passes over one filled level for every 20 anions, which in oxides usually puts it 0.2 to 0.7 eV under the highest, and with nitrogen can put it further. Its conduction edge passes over up to as many empty levels that are spread over fewer than ten atoms.", "run_times": ["r²SCAN and HSE06 on the channel's crystal in our DFT code (4 atoms): 11 s on 16 vCPUs (Intel Xeon).", "melt, quench and vibrations of the glass with PET-MAD, 6 runs (100 atoms): 2,528 to 2,619 s each on 4 vCPUs (AMD EPYC).", "r²SCAN relaxation of the glass in our DFT code, 6 runs (100 atoms): 196 to 622 s each on 16 vCPUs (Intel Xeon).", "levels of the glass in our DFT code, once with HSE06 and twice with dielectric-dependent PBE0, 6 runs (100 atoms): 238 to 430 s each on 16 vCPUs (AMD EPYC, Intel Xeon).", "melt and quench of the insulator on the channel with PET-MAD, 10 runs (282 atoms): 744 to 2,513 s each on 16 vCPUs (AMD EPYC, Intel Xeon).", "r²SCAN relaxation of the stack in our DFT code, 10 runs (372 atoms): 472 to 1,473 s each on 16 vCPUs (AMD EPYC, Intel Xeon)."]}